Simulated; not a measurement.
{"formula": "YCuOS", "space_group": "Pmmn", "property": "band gap", "method": {"name": "HSE06, without phonons or spin–orbit coupling, but for the values that name the coupling", "program": "dft", "known_error": "In our tests on 80 compounds of Cu or Ag, HSE06 missed the measured gap by 0.35 eV on average, and was usually too narrow."}, "caution": "The crystal's structure or ground state is in some doubt; see the notes after the results.", "structure": {"origin_choice": 2, "cell": {"a": 3.808, "b": 4.079, "c": 8.82}, "sites": [["Y", "2a", 0.25, 0.25, 0.1214], ["Cu", "2a", 0.25, 0.25, 0.5133], ["O", "2b", 0.25, 0.75, 0.0264], ["S", "2b", 0.25, 0.75, 0.6502]], "relaxed_in": "r²SCAN", "starting_structure": "a calculated one from the Alexandria database"}, "values": {"band_gap_eV": 2.52, "gap_type": "direct", "valence_top_at": "Γ", "conduction_bottom_at": "Γ", "least_direct_gap_eV": 2.52, "band_gap_with_spin_orbit_eV": 2.51}, "ground_state": {"method": "r²SCAN", "program": "dft", "energy_above_hull_meV_per_atom": 71, "band_gap_eV": 1.66, "magnetic_order": "none"}, "notes_on_the_results": {"notes": ["The gap with spin–orbit coupling is HSE06's, less the 0.01 eV that the coupling takes from the gap in r²SCAN on this structure.", "The remaining notes are on the crystal's structure and ground state.", "Another structure of this formula, one built by analogy with a form of LaCuOS, in space group P4/nmm, lies 35 meV per atom below the crystal."]}, "run_times": {"this_property": ["HSE06 single point with band energies (8 atoms, 64 k-points, bands at 1 k-point): 14 s on 16 vCPUs (AMD EPYC).", "r²SCAN+SOC single point with band energies (8 atoms, 64 k-points, with a search for the band edges over many further k-points): 10 s on 16 vCPUs (AMD EPYC).", "Together these used 6.4 vCPU-minutes.", "Of these, the runs added for a study of the band edges with spin–orbit coupling (methods run: r²SCAN+SOC) used 2.7 vCPU-minutes.", "A calculation may also rest on runs that weren't added for it."]}}